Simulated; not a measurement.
{"material": "amorphous SiO₂/largely crystalline HfO₂ with an oxide layer of Po", "family": "dipole layers between amorphous silica and largely crystalline hafnia", "design": {"dopant": "Po", "codopant": null, "share": 50}, "added_cations_1e14_per_cm2": {"Po": 7.26}, "method": "Learned potentials made this structure. NEP89 quenched the two films, and PET-MAD relaxed them, and then, with every mass set to 25 u, melted the middle of the stack at 5000 K, held it at 3200 K for 4.5 ps, cooled it to 1400 K in 9 ps and then to 100 K, and relaxed it. r²SCAN at 500 eV (PAW, Γ point, dipole correction) then relaxed it for up to 12 steps, towards 0.12 eV/Å. Atoms tagged 0 stayed where the potentials put them, and those tagged 2 moved as one body. The undoped stacks' and crystalline oxides' values were calculated beforehand in the DFT code, with the same PAW files. A threshold shift is the vacuum step of a blank, which is the same stack with a layer of HfO₂, less this stack's.", "check_against_measurements": "This method missed its check: for six elements, differences between mean shifts were 0.32 V off, where 0.25 was allowed and predicting no change gives 0.44. That supports a large change's direction, and not its size. The other quantities are unchecked. No measured shift was compared for Po.", "limits": "There is no silicon channel, gate metal or fixed charge, and the layer was put at the interface by hand. The potentials have no explicit long-range electrostatics. PET-MAD's energies favour large dipoles more than r²SCAN's do, so it probably exaggerates differences between layers. The slab's free faces can set its gap. The melt's height is fixed by an assumed volume for each oxide, which the added thickness mostly repeats.", "note": "This is one small glass. Its step scatters from glass to glass by 0.6 to 1.2 V, depending on the layer, so only the mean of many is a prediction. A state's shares are as the DFT code divides it among the atoms, and another division would give other shares.", "zero_of_the_shifts": "The blank only adds HfO₂ to HfO₂, which should shift nothing, yet its vacuum step lies 0.26 ± 0.05 V from that of the stack with no layer, for an unknown cause. So the zero of these shifts is unsure by about that much, and those from the blank were mostly more negative than the measured ones.", "threshold_shift_of_all_cells_V": {"mean": -0.785, "standard_error": 0.059, "cells": 126, "mean_from_the_stack_with_no_layer": -0.517}, "r2SCAN": {"vacuum_step_hafnia_less_silica_eV": -0.407, "slab_gap_eV": 2.921, "highest_filled_state_shares": {"Si": 0.0, "O": 0.94, "Hf": 0.05, "Po": 0.01}, "lowest_empty_state_shares": {"Si": 0.02, "O": 0.46, "Hf": 0.02, "Po": 0.5}, "threshold_shift_V": -0.214, "largest_force_left_eV_per_angstrom": 0.064, "dopants": {"Po": {"effective_coordination_number": 3.81, "oxygen_bond_angstrom": 2.084, "share_of_its_oxygens_on_Si": 0.43, "share_of_its_oxygens_on_Hf": 0.35}}, "Si_O_Si_bridges": 42, "oxygens_on_one_Si": 12, "O_O_bonds": 0}, "structure_from_the_learned_potentials": {"cell_angstrom": [10.5, 10.5, 30.0], "elements": "Si O O Si Si O O O O Si O O O Si O Si O Si O O O O Si O Si Si Si Si O O Si O O O Si Si Si Si O O O O Si O O O Si O O O O O O O O Si O O O O O O O O O Si O Si O Si O Si O O O Hf O O Hf O Hf Hf Hf O O Hf Hf O Hf O O O Hf O Hf O O O O O Hf Hf O O Hf O Hf O O O O O O Hf Hf O O Hf O O O O O Hf O Hf O O O Hf O Hf O O O Hf Hf O O Hf O O O O Po O Po Po Po O O O Po O Po O O O Po O O O O O O O O Po", "tags": "011110101110101011011100011100110011010010000101001111111101111000100001212211212121211222211211112122212211112111122122121122222212211212112121111111111111111111111111", "positions_angstrom": [[6.169, 8.598, 8.693], [0.793, 0.046, 11.886], [9.876, 3.182, 9.823], [9.956, 10.055, 11.124], [6.454, 4.597, 11.442], [3.147, 6.063, 6.934], [3.708, 2.683, 11.907], [7.966, 6.501, 6.19], [5.439, 8.07, 10.069], [3.082, 8.546, 17.316], [6.37, 3.714, 12.795], [3.481, 0.656, 8.353], [9.178, 7.786, 16.798], [1.668, 5.991, 7.624], [4.124, 7.644, 12.441], [1.436, 3.488, 6.325], [1.685, 7.205, 11.692], [2.046, 10.357, 12.904], [7.749, 8.847, 8.884], [9.974, 3.467, 12.465], [5.187, 1.087, 10.379], [2.438, 6.369, 14.166], [9.06, 3.06, 6.67], [9.16, 4.525, 7.315], [2.323, 1.757, 8.541], [9.592, 4.184, 11.037], [3.705, 3.712, 10.65], [1.59, 6.038, 10.601], [2.502, 4.258, 5.312], [5.231, 5.897, 5.534], [8.894, 7.921, 9.593], [6.071, 6.108, 11.805], [0.892, 1.212, 9.063], [1.892, 6.64, 9.104], [8.144, 8.14, 12.475], [10.473, 3.574, 14.04], [6.396, 6.218, 6.678], [2.613, 7.453, 13.001], [6.425, 4.864, 7.615], [9.197, 1.808, 7.704], [7.292, 6.079, 19.02], [5.918, 7.503, 7.533], [6.14, 3.351, 7.038], [2.119, 2.193, 6.989], [5.834, 2.175, 8.107], [3.018, 2.946, 9.403], [3.899, 4.96, 5.961], [2.173, 0.916, 14.136], [10.445, 3.09, 5.73], [4.702, 3.563, 6.289], [2.12, 8.888, 13.549], [3.384, 0.08, 12.007], [0.104, 5.413, 10.763], [7.998, 4.507, 10.928], [6.542, 8.568, 12.444], [4.477, 1.247, 11.824], [0.388, 9.815, 15.532], [9.197, 0.745, 10.294], [7.493, 2.953, 6.155], [2.773, 4.981, 10.973], [8.382, 7.356, 11.035], [10.162, 8.87, 10.011], [4.959, 2.906, 18.728], [9.209, 6.753, 8.521], [0.376, 6.528, 6.703], [5.028, 0.92, 8.772], [8.918, 9.592, 12.287], [9.854, 1.72, 9.186], [5.696, 10.062, 8.272], [9.309, 6.097, 7.073], [1.32, 4.409, 7.684], [5.508, 7.611, 11.63], [7.319, 10.206, 22.871], [4.003, 8.293, 16.039], [2.065, 2.471, 24.636], [5.569, 3.842, 23.161], [1.601, 3.726, 14.183], [1.976, 7.411, 17.404], [3.821, 6.426, 24.264], [2.152, 8.79, 20.994], [2.069, 3.841, 23.163], [5.613, 9.849, 19.099], [9.068, 9.092, 23.164], [4.03, 0.446, 19.769], [5.571, 5.28, 24.687], [7.468, 2.333, 20.608], [0.322, 7.498, 20.555], [7.317, 7.68, 22.679], [0.321, 6.427, 24.264], [0.316, 7.679, 22.679], [9.068, 7.722, 24.637], [5.523, 8.789, 20.933], [1.981, 10.237, 19.505], [5.57, 0.031, 24.686], [1.955, 4.701, 19.079], [1.975, 1.114, 20.977], [9.147, 6.338, 20.72], [9.065, 3.66, 21.052], [2.066, 7.721, 24.639], [7.372, 3.257, 15.172], [2.068, 9.091, 23.165], [7.32, 6.427, 24.263], [3.813, 7.679, 22.68], [5.991, 4.643, 16.968], [0.319, 1.178, 24.261], [0.319, 10.205, 22.873], [0.374, 2.292, 20.487], [5.243, 0.078, 17.148], [9.138, 1.14, 20.699], [0.123, 3.69, 19.049], [0.315, 2.429, 22.677], [6.905, 0.769, 19.544], [0.381, 0.88, 18.955], [9.018, 4.914, 19.261], [7.333, 7.465, 20.552], [9.069, 0.03, 24.687], [3.812, 2.429, 22.678], [5.74, 4.807, 19.263], [0.32, 4.956, 22.874], [2.069, 0.03, 24.688], [2.068, 3.722, 21.056], [5.566, 2.472, 24.632], [2.498, 2.79, 18.88], [3.808, 7.218, 20.542], [2.072, 5.279, 24.689], [3.819, 1.178, 24.262], [9.066, 2.472, 24.633], [3.819, 4.956, 22.874], [5.566, 7.722, 24.635], [9.069, 3.843, 23.161], [10.128, 2.137, 14.753], [7.32, 1.179, 24.26], [3.818, 10.205, 22.874], [8.74, 0.001, 17.331], [3.916, 8.408, 18.773], [5.568, 9.093, 23.163], [3.662, 2.323, 20.415], [7.314, 2.431, 22.677], [5.575, 3.445, 20.998], [9.081, 10.137, 19.282], [9.07, 5.281, 24.687], [9.018, 8.853, 21.048], [7.32, 4.958, 22.871], [1.964, 6.289, 20.552], [7.716, 5.268, 15.54], [7.016, 0.719, 15.087], [5.261, 9.773, 15.251], [8.685, 9.4, 15.625], [1.165, 1.055, 15.924], [7.38, 8.783, 19.037], [9.668, 4.85, 14.62], [1.952, 4.721, 16.854], [5.792, 2.485, 16.926], [9.011, 5.064, 17.085], [0.286, 6.503, 16.576], [6.704, 8.53, 15.819], [5.58, 1.091, 12.994], [7.513, 3.52, 19.005], [3.135, 4.575, 15.224], [4.081, 2.632, 15.825], [0.287, 8.936, 19.195], [5.269, 4.124, 10.398], [3.863, 5.543, 19.098], [5.581, 6.245, 20.821], [2.446, 10.05, 17.446], [0.209, 6.15, 18.635], [8.562, 7.446, 13.833], [7.4, 1.981, 13.498]]}, "structure_after_r2SCAN": {"cell_angstrom": [10.5, 10.5, 30.0], "elements": "Si O O Si Si O O O O Si O O O Si O Si O Si O O O O Si O Si Si Si Si O O Si O O O Si Si Si Si O O O O Si O O O Si O O O O O O O O Si O O O O O O O O O Si O Si O Si O Si O O O Hf O O Hf O Hf Hf Hf O O Hf Hf O Hf O O O Hf O Hf O O O O O Hf Hf O O Hf O Hf O O O O O O Hf Hf O O Hf O O O O O Hf O Hf O O O Hf O Hf O O O Hf Hf O O Hf O O O O Po O Po Po Po O O O Po O Po O O O Po O O O O O O O O Po", "tags": "011110101110101011011100011100110011010010000101001111111101111000100001212211212121211222211211112122212211112111122122121122222212211212112121111111111111111111111111", "positions_angstrom": [[6.169, 8.598, 8.693], [0.727, 0.125, 11.858], [9.872, 3.215, 9.731], [9.917, 10.076, 11.108], [6.42, 4.642, 11.324], [3.147, 6.063, 6.934], [3.685, 2.762, 11.887], [7.966, 6.501, 6.19], [5.411, 8.091, 10.052], [2.813, 8.7, 16.999], [6.419, 3.755, 12.664], [3.481, 0.656, 8.353], [9.047, 7.964, 16.7], [1.668, 5.991, 7.624], [4.079, 7.719, 12.417], [1.436, 3.488, 6.325], [1.632, 7.292, 11.618], [1.974, 10.452, 12.881], [7.749, 8.847, 8.884], [9.785, 3.465, 12.31], [5.161, 1.127, 10.368], [2.312, 6.43, 14.055], [9.06, 3.06, 6.67], [9.16, 4.525, 7.315], [2.323, 1.757, 8.541], [9.509, 4.237, 10.903], [3.658, 3.768, 10.62], [1.546, 6.073, 10.592], [2.502, 4.258, 5.312], [5.231, 5.897, 5.534], [8.894, 7.925, 9.58], [6.013, 6.132, 11.772], [0.892, 1.212, 9.063], [1.892, 6.64, 9.104], [8.12, 8.133, 12.438], [10.271, 3.604, 13.884], [6.396, 6.218, 6.678], [2.542, 7.54, 12.937], [6.425, 4.864, 7.615], [9.197, 1.808, 7.704], [6.99, 6.244, 18.718], [5.918, 7.503, 7.533], [6.14, 3.351, 7.038], [2.119, 2.193, 6.989], [5.834, 2.175, 8.107], [2.976, 2.97, 9.394], [3.899, 4.96, 5.961], [2.069, 0.989, 14.118], [10.445, 3.09, 5.73], [4.702, 3.563, 6.289], [2.055, 8.97, 13.491], [3.308, 0.168, 11.973], [0.058, 5.455, 10.723], [7.93, 4.591, 10.708], [6.522, 8.576, 12.416], [4.421, 1.314, 11.795], [0.15, 9.951, 15.313], [9.158, 0.772, 10.288], [7.493, 2.953, 6.155], [2.721, 5.022, 10.992], [8.368, 7.354, 11.009], [10.144, 8.893, 9.997], [4.584, 3.132, 18.412], [9.209, 6.753, 8.521], [0.376, 6.528, 6.703], [5.028, 0.92, 8.772], [8.887, 9.59, 12.264], [9.854, 1.72, 9.186], [5.696, 10.062, 8.272], [9.309, 6.097, 7.073], [1.32, 4.409, 7.684], [5.465, 7.639, 11.611], [7.028, 10.367, 22.562], [3.817, 8.391, 15.798], [1.775, 2.632, 24.327], [5.279, 4.003, 22.852], [1.394, 3.752, 14.035], [1.644, 7.642, 16.996], [3.53, 6.587, 23.955], [1.888, 8.931, 20.7], [1.778, 4.002, 22.854], [5.336, 9.997, 18.837], [8.778, 9.253, 22.855], [3.753, 0.624, 19.456], [5.281, 5.441, 24.378], [7.183, 2.502, 20.314], [0.042, 7.636, 20.271], [7.027, 7.841, 22.37], [0.03, 6.588, 23.955], [0.025, 7.84, 22.37], [8.778, 7.883, 24.328], [5.224, 8.94, 20.625], [1.757, 10.376, 19.234], [5.28, 0.192, 24.377], [1.67, 4.84, 18.79], [1.696, 1.244, 20.692], [8.864, 6.492, 20.39], [8.768, 3.822, 20.724], [1.775, 7.882, 24.33], [7.224, 3.248, 15.05], [1.777, 9.252, 22.856], [7.03, 6.588, 23.954], [3.523, 7.84, 22.371], [5.722, 4.75, 16.6], [0.028, 1.339, 23.952], [0.028, 10.366, 22.564], [0.118, 2.441, 20.156], [5.04, 0.159, 16.866], [8.855, 1.304, 20.336], [-0.177, 3.835, 18.718], [0.024, 2.59, 22.368], [6.524, 0.994, 19.232], [0.154, 1.011, 18.621], [8.718, 5.057, 18.947], [7.05, 7.616, 20.253], [8.778, 0.191, 24.378], [3.522, 2.59, 22.369], [5.427, 4.992, 18.976], [0.03, 5.117, 22.565], [1.779, 0.19, 24.379], [1.786, 3.873, 20.743], [5.276, 2.633, 24.323], [2.151, 2.884, 18.614], [3.502, 7.372, 20.267], [1.781, 5.44, 24.38], [3.529, 1.339, 23.953], [8.776, 2.633, 24.324], [3.529, 5.116, 22.564], [5.276, 7.883, 24.326], [8.779, 4.004, 22.852], [9.887, 2.167, 14.566], [7.029, 1.34, 23.951], [3.528, 10.366, 22.565], [8.511, 0.176, 17.078], [3.56, 8.594, 18.497], [5.278, 9.254, 22.854], [3.38, 2.479, 20.134], [7.024, 2.592, 22.368], [5.291, 3.616, 20.687], [8.858, 10.266, 19.004], [8.78, 5.442, 24.378], [8.743, 8.999, 20.736], [7.029, 5.119, 22.562], [1.673, 6.43, 20.269], [7.449, 5.3, 15.257], [6.912, 0.718, 14.948], [5.134, 9.795, 15.029], [8.508, 9.486, 15.462], [0.935, 1.143, 15.829], [7.105, 8.964, 18.756], [9.437, 4.869, 14.422], [1.76, 4.873, 16.605], [5.561, 2.58, 16.75], [8.688, 5.23, 16.804], [0.016, 6.63, 16.303], [6.529, 8.535, 15.614], [5.526, 1.168, 12.942], [7.187, 3.675, 18.683], [2.948, 4.595, 15.028], [3.877, 2.69, 15.612], [0.05, 9.08, 18.912], [5.204, 4.19, 10.31], [3.562, 5.739, 18.775], [5.284, 6.404, 20.526], [2.232, 10.242, 17.116], [-0.026, 6.268, 18.331], [8.528, 7.419, 13.782], [7.372, 1.996, 13.422]]}, "run_times": ["melt and quench of 2 cells with the learned potential PET-MAD, 64 runs (168 atoms): 2,073 to 5,626 s each on 4 vCPUs (AMD EPYC, Intel Xeon).", "r²SCAN relaxation, 128 runs (168 atoms): 518 to 2,267 s each on 16 vCPUs (AMD EPYC, Intel Xeon).", "HSE06 single point, 4 runs (168 atoms): 678 to 897 s each on 16 vCPUs (AMD EPYC)."]}